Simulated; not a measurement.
{"subject": "Segregation of Ni in place of Al to the metastable form of the coincidence interface of RuAl(110) with O-terminated α-quartz SiO2(0001)", "series": ["Guests in place of Al at the metastable form of the coincidence interface of RuAl(110) with O-terminated α-quartz SiO2(0001), in which the guest changes", "Ni in place of Al at the interfaces of RuAl (CsCl type), in which the other material or the faces that meet changes"], "method": "Plane-wave PAW r²SCAN, at a cutoff of 540 eV, with no spin–orbit coupling, zero-point energy or entropy. The periodic cell has 234 sites and one guest for every 1.26 nm² of the interface, 8.4 Å from its images. Its size is fixed, and its second interface, whose atoms are held, is 13.8 Å away across the RuAl. The learned potential PET-MAD proposed forms at the interface from 73 starts. r²SCAN relaxed 9 of those forms, mostly the likeliest to be lowest. The perfect crystal, in a cell of 128 sites, was searched likewise. Throughout, the perfect crystal included, the guest replaces one Al atom. It may prefer another sort of site, which isn't compared here. A guest beside a vacancy wasn't tried, and a large one may lie lower there. Nor was it tried on the sites of the SiO2 or inside that, where it may lie lower. Relaxations ran to 0.015 eV/Å, looser than the program's default, on 3 k-points with a Gaussian smearing of 0.25 eV. Each energy is a single point on 19 k-points, at a smearing of 0.15 eV, with a search for lower electronic states, extrapolated to no smearing. In those the program solves a few k-points and interpolates to the rest, which isn't its default, and the search's trials take a coarser mesh. The other cells' meshes are about as dense. The other methods are such single points on r²SCAN's lowest structures, scaled to their own volume of RuAl: PBEsol (510 eV, lengths × 0.9975) and RPBE (510 eV, lengths × 1.0131). Neighbours are an element's atoms up to 1.25 times as far as its nearest. A segregation energy is a form's energy less that of the guest's lowest form in the perfect crystal, so a negative one means that the interface binds it. Whether the guest would dissolve or precipitate isn't tested.", "known_errors": "In our tests on 6 cases at interfaces, twice the area moved the lowest segregation energy by 0.04 eV on average (8% of the mean size, and at most 0.11 eV), and the change in the work of separation by 0.07 eV on average (8% of the mean size, and at most 0.18 eV). Harder searches on other potentials found a form over 0.05 eV lower, in the bulk or at the interface, in none of 20 random cases, and on the faces in 4 of 20. None of those tests had a compound wire or SiO2. ", "lab_check": "Too few measurements could be compared to pass or fail our segregation energies at interfaces. Against the only one, a loosely measured enthalpy at Al's interface with Al₂O₃, r²SCAN bound the guest too weakly, by 57% of the measured size.", "clean_interface": {"method": "r²SCAN", "surface_cells_of_wire_and_partner": [10, 6], "angle_between_their_shortest_lattice_vectors_deg": 0.0, "wire_strain_percent": 0, "partner_principal_strains_percent": [1.1, -1.0], "wire_thickness_A": 13.8, "partner_thickness_A": 10.8, "wire_atoms_in_a_full_layer": 20, "wire_atoms_added_at_the_interface": 12, "wires_outer_layers": [{"atoms": 12, "spacing_from_the_partners_first_layer_A": 1.1}], "pairs_across_the_interface": {"Al-O": {"shortest_A": 1.73, "within_2.24_A": {"pairs_per_nm2": 11.9, "mean_A": 1.87}}, "Al-Si": {"shortest_A": 2.62, "within_2.78_A": {"pairs_per_nm2": 0.8, "mean_A": 2.62}}, "Ru-O": {"shortest_A": 2.02, "within_2.54_A": {"pairs_per_nm2": 5.6, "mean_A": 2.19}}, "Ru-Si": {"shortest_A": 2.67, "within_3.08_A": {"pairs_per_nm2": 1.6, "mean_A": 2.83}}}, "work_of_parting_one_layer_within_the_wire_J_m2": 2.83, "partner": "Every layer of it has distorted, by 0.16 to 1.11 Å.", "doubts": ["Some of these results are doubtful; see the notes after them."], "found_by": "learned potentials' searches over translations and the number of the wire's formula units, with the lowest forms relaxed in r²SCAN. The orientation and termination were chosen, and the interface was kept sharp.", "antisites": "The clean interface already has Ru on sites of the crystal's Al (0.5 to 2.6 Å from the plane). Sites here are named by their atoms in the clean cell. So a guest or vacancy in such an atom's place is really on the other sublattice, and its binding includes that antisite's removal, while the other element in its place restores the crystal's order.", "notes_on_the_results": {"doubts": ["It has an electronic state 0.21 eV a cell below the one in which it was relaxed."]}}, "doubts": ["Some of these results are doubtful; see the notes after them."], "in_the_perfect_crystal": [{"form": "in place of Al", "r²SCAN": {"site_without_the_guest": {"neighbours": "8 Ru at a mean 2.58 Å and 6 Al at a mean 2.98 Å", "Voronoi_volume_A3": 13.3}, "guest_to_neighbours_A": {"Ru": [2.54, 2.54, 2.54, 2.54, 2.54, 2.54, 2.55, 2.55], "Al": [2.99, 2.99, 2.99, 2.99, 2.99, 2.99]}, "guest_Voronoi_volume_A3": 12.8, "largest_move_of_the_host_A": 0.04, "guest_Bader_charge_e": 0.07, "guest_Hirshfeld_moment_muB": 0.0}, "PBEsol": {"guest_Hirshfeld_moment_muB": 0.0}, "RPBE": {"guest_Hirshfeld_moment_muB": 0.0}}], "at_the_interface": [{"form": "in place of Al, 2.8 Å from the plane", "such_places_per_nm2": 0.79, "r²SCAN": {"site_without_the_guest": {"neighbours": "6 Ru at a mean 2.55 Å, 6 Al at a mean 2.87 Å and 1 O at a mean 3.21 Å", "Voronoi_volume_A3": 13.9}, "guest_to_neighbours_A": {"Al": [2.39, 2.6, 2.87, 2.87], "Ru": [2.54, 2.54, 2.54, 2.56, 2.58, 2.65], "O": [3.07]}, "guest_Voronoi_volume_A3": 13.3, "largest_move_of_the_host_A": 0.23, "guest_Bader_charge_e": -0.43, "guest_Hirshfeld_moment_muB": 0.33, "segregation_energy_eV": -0.28}, "PBEsol": {"guest_Hirshfeld_moment_muB": 0.0}, "RPBE": {"guest_Hirshfeld_moment_muB": 0.01}}, {"form": "in place of Al, 0.5 Å from the plane", "such_places_per_nm2": 0.79, "r²SCAN": {"site_without_the_guest": {"neighbours": "2 O at a mean 1.88 Å and 2 Ru at a mean 2.67 Å", "Voronoi_volume_A3": 15.5}, "guest_off_that_site_A": 0.46, "guest_to_neighbours_A": {"O": [2.0], "Ru": [2.49, 2.55], "Al": [2.49, 2.77, 3.08]}, "guest_Voronoi_volume_A3": 16.5, "largest_move_of_the_host_A": 0.28, "guest_Bader_charge_e": 0.16, "guest_Hirshfeld_moment_muB": 1.0, "segregation_energy_eV": -0.23}}, {"form": "in place of Al, 2.8 Å from the plane", "such_places_per_nm2": 0.79, "r²SCAN": {"site_without_the_guest": {"neighbours": "6 Ru at a mean 2.56 Å, 6 Al at a mean 2.93 Å and 1 O at a mean 3.29 Å", "Voronoi_volume_A3": 14.6}, "guest_to_neighbours_A": {"Ru": [2.54, 2.54, 2.55, 2.57, 2.58, 2.63], "Al": [2.56, 2.8, 2.86, 2.97, 3.01, 3.09], "O": [3.16]}, "guest_Voronoi_volume_A3": 14.1, "largest_move_of_the_host_A": 0.17, "guest_Bader_charge_e": -0.21, "guest_Hirshfeld_moment_muB": 0.39, "segregation_energy_eV": -0.13}}, {"form": "in place of Al, 2.6 Å from the plane", "such_places_per_nm2": 0.79, "r²SCAN": {"site_without_the_guest": {"neighbours": "10 Ru at a mean 2.67 Å and 4 Al at a mean 3.22 Å", "Voronoi_volume_A3": 14.4}, "guest_to_neighbours_A": {"Ru": [2.44, 2.51, 2.51, 2.53, 2.55, 2.62, 2.68, 2.71, 2.79, 3.01], "Al": [3.03, 3.15, 3.29, 3.62]}, "guest_Voronoi_volume_A3": 14.0, "largest_move_of_the_host_A": 0.17, "guest_Bader_charge_e": 0.06, "guest_Hirshfeld_moment_muB": 0.31, "segregation_energy_eV": -0.06}}, {"form": "in place of Al, 2.6 Å from the plane", "such_places_per_nm2": 0.79, "r²SCAN": {"site_without_the_guest": {"neighbours": "9 Ru at a mean 2.67 Å and 4 Al at a mean 3.01 Å", "Voronoi_volume_A3": 14.8}, "guest_to_neighbours_A": {"Ru": [2.51, 2.53, 2.56, 2.56, 2.58, 2.6, 2.62, 2.68, 3.07], "Al": [2.91, 2.98, 3.09, 3.17]}, "guest_Voronoi_volume_A3": 14.3, "largest_move_of_the_host_A": 0.29, "guest_Bader_charge_e": 0.08, "guest_Hirshfeld_moment_muB": 0.57, "segregation_energy_eV": -0.04}}, {"form": "in place of Al, 3.0 Å from the plane (the tightest site)", "such_places_per_nm2": 0.79, "r²SCAN": {"site_without_the_guest": {"neighbours": "8 Ru at a mean 2.52 Å and 4 Al at a mean 2.95 Å", "Voronoi_volume_A3": 12.6}, "guest_to_neighbours_A": {"Ru": [2.31, 2.4, 2.41, 2.48, 2.54, 2.56, 2.61, 2.62], "Al": [2.79, 2.81, 3.11, 3.12, 3.46]}, "guest_Voronoi_volume_A3": 12.2, "largest_move_of_the_host_A": 0.31, "guest_Bader_charge_e": -0.01, "guest_Hirshfeld_moment_muB": 0.55, "segregation_energy_eV": 0.03}}, {"form": "in place of Al, 2.6 Å from the plane (the roomiest site)", "such_places_per_nm2": 0.79, "r²SCAN": {"site_without_the_guest": {"neighbours": "6 Ru at a mean 2.59 Å and 5 Al at a mean 2.98 Å", "Voronoi_volume_A3": 17.2}, "guest_to_neighbours_A": {"Ru": [2.54, 2.57, 2.59, 2.59, 2.59, 2.6], "Al": [2.82, 2.93, 2.94, 2.98, 3.14]}, "guest_Voronoi_volume_A3": 17.0, "largest_move_of_the_host_A": 0.2, "guest_Bader_charge_e": 0.07, "guest_Hirshfeld_moment_muB": 0.87, "segregation_energy_eV": 0.31}}], "lowest_form": {"segregation_energy_eV": {"r²SCAN": -0.28, "PBEsol": -0.3, "RPBE": -0.3}, "agreement": "The methods agree on the sign. In r²SCAN, PBEsol and RPBE the interface binds the guest. They span 0.02 eV, or 7% of the largest."}, "structure": {"about": "The lowest form at the interface, relaxed in r²SCAN, in Å, from the guest outwards. The interface is normal to z.", "cell": [[0.0, 8.436, 0.0], [-14.914, 0.0, 0.0], [-0.378, -0.368, 24.604]], "atoms": "Ni 0.00 0.00 0.00; Al 0.35 -1.21 2.03; Ru 1.58 1.98 0.08; Ru 1.46 -0.15 -2.07; Ru -1.50 -0.13 -2.04; Ru -1.63 1.98 -0.06; Ru -1.35 -2.19 0.11; Al -0.14 1.69 1.97; Ru 1.36 -2.28 0.03; Al 2.86 -0.24 0.04; Al 0.00 1.96 -2.10; Al -2.98 -0.19 0.08; O -0.44 0.13 3.03; Al -0.03 -2.24 -2.19; Al -0.03 4.00 0.00; O 1.83 -1.50 3.35; Al 2.95 1.97 -2.20; Al -0.03 -0.14 -4.18; Al -2.98 1.99 -2.26; Al -2.95 -2.24 -2.08; Al -2.83 -2.36 2.13; Al 2.96 -2.25 -2.12; O 0.04 2.77 3.32; Al 2.70 -2.69 2.14; Si -1.64 -0.28 4.13; O -2.72 -1.16 3.38; O 3.13 0.77 3.26; Al 3.20 2.42 2.43; Ru 4.33 1.92 0.06; Ru -4.31 2.04 -0.02; Ru 1.46 4.07 -2.12; Ru -1.47 4.08 -2.12; Ru -4.43 -0.14 -2.09; Ru 4.46 -0.13 -2.02; Ru 1.47 1.96 -4.25; Ru -1.48 1.97 -4.26; Ru 4.43 -2.27 0.13; Ru 4.56 -0.27 2.00; Ru 1.49 -2.24 -4.24; Ru -4.49 -2.24 0.12; Ru -1.51 -2.23 -4.24; Si 2.65 -0.40 4.28; Al 2.96 4.12 -0.13; Al -2.92 4.19 -0.06; Al 3.00 -0.14 -4.18; Al -2.97 -0.13 -4.26; O -2.34 1.01 4.78; O -0.88 -1.09 5.30; O 2.29 4.14 3.08; Si 1.00 3.76 4.10; O 1.75 0.38 5.36; O 0.15 -3.43 4.70; O -3.18 -3.83 3.11; Al -0.01 4.09 -4.24; Ru -5.91 -0.03 -0.04; Al -5.42 1.72 2.20; Al 6.11 -0.15 0.07; Ru 4.46 4.06 -2.12; O 1.72 3.04 5.36; Si -0.27 -2.44 5.92; O -5.61 0.19 3.08; Ru -4.43 4.11 -2.19; O 4.66 2.76 3.45; Ru 1.47 -0.14 -6.28; Ru 4.47 1.97 -4.25; O 3.85 -1.15 5.12; Ru -4.48 1.97 -4.30; Ru -1.50 -0.14 -6.34; Ru 5.96 1.92 1.87; Ru -4.47 -2.23 -4.22; Ru 4.47 -2.25 -4.22; Al -6.07 -1.51 2.01; Al 2.97 4.08 -4.23; Al -2.97 4.09 -4.26; Al -5.91 1.99 -2.20; Al 5.95 1.96 -2.13; Al -0.02 1.99 -6.36; O -4.91 2.77 3.58; Ru 5.94 -2.20 2.12; Al 5.93 -2.24 -2.12; Al -5.96 -2.25 -2.15; Al -0.01 -2.25 -6.36; Si 2.09 1.73 6.20; Ru -5.05 -4.15 1.86; Si -2.65 1.94 6.06; Si -4.05 3.94 4.30; Al 5.83 4.06 -0.02; O 1.05 -2.06 6.76; O -3.13 3.37 5.50; Al -5.96 4.09 -0.32; Al 5.92 -0.14 -4.21; Al -5.96 -0.13 -4.20; Al 2.96 1.98 -6.36; Al -2.96 1.97 -6.40; O -1.29 2.16 6.89; Al 3.01 -2.24 -6.34; Al -3.03 -2.23 -6.35; Ru -7.37 2.01 0.03; Ru 1.49 4.09 -6.34; Ru -1.52 4.09 -6.35; O -1.36 -3.05 6.95; O 4.42 -3.69 5.16; Ru 4.46 -0.13 -6.33; Ru 7.47 -0.14 -2.07; Ru 7.42 -2.28 0.00; O 3.65 1.81 6.61; Ru -4.52 -0.12 -6.35; O 1.23 1.64 7.55; O -5.05 -3.40 4.96; Si -6.57 -0.36 4.30; Si 4.44 -2.35 6.05; O -5.66 -0.87 5.53; Si 5.47 3.80 4.38; O -3.81 1.31 7.02; O -7.19 -1.58 3.44; O 6.38 -3.71 3.42; O -3.86 -2.13 6.94; Si -0.29 1.69 8.06; Al 0.04 -0.16 -8.36; Al 5.95 4.08 -4.25; Si -5.25 -2.32 6.14; Al -5.99 4.09 -4.27; O 3.51 -2.63 7.34; Si 2.03 -2.49 7.96; O -0.70 0.22 8.57; Ru -7.37 4.04 1.90; Si -2.68 -2.74 7.84; Ru 7.41 4.07 -2.16; O 7.26 0.70 4.85; Ru -4.47 4.08 -6.35; Ru 7.44 1.96 -4.23; Ru 4.48 4.08 -6.37; Al 2.86 -0.09 -8.33; Ru 7.44 -2.22 -4.24; Ru 1.44 2.03 -8.52; Ru -1.46 1.93 -8.56; Ru 1.53 -2.27 -8.46; Ru -1.56 -2.21 -8.48; Al -3.07 -0.11 -8.41; Al 5.97 1.97 -6.37; Al 5.93 -2.23 -6.36; Al -6.01 2.00 -6.37; Al -5.95 -2.26 -6.37; O 6.46 3.10 5.46; O 5.94 -2.08 6.59; Si 4.65 1.51 7.85; Al -0.08 4.13 -8.38; O 2.07 -1.37 9.13; O -6.35 2.00 6.72; Si -5.22 1.52 7.78; O -2.39 -1.69 9.03; Si 7.10 1.76 6.08; O 6.11 1.20 7.22; O 1.51 -3.88 8.60; O 4.12 0.21 8.65; O -0.33 2.75 9.28; Ru 7.48 -0.15 -6.32; Ru 4.48 1.93 -8.50; Ru -4.52 1.99 -8.49; Al 3.04 4.09 -8.41; Si -1.64 -0.44 9.69; Al -2.97 4.08 -8.46; Ru -4.46 -2.26 -8.56; Ru 4.44 -2.15 -8.61; O -3.13 -4.13 8.50; O -6.45 -2.81 7.09; O -5.65 0.13 8.51; Si 3.12 -0.33 9.78; Al 6.07 -0.11 -8.35; Al -5.98 -0.13 -8.50; O 4.69 2.77 8.86; Ru -1.48 -0.16 -10.37; Ru 1.46 -0.12 -10.45; Si 0.65 3.91 9.80; Ru 7.42 4.10 -6.36; Al 0.02 -2.28 -10.35; O -5.11 2.66 8.92; O -2.65 0.67 10.27; O 2.26 0.87 10.43; Si 7.01 -2.54 7.74; Al -0.10 1.91 -10.82; O -0.72 -0.91 10.95; O -0.29 -3.42 10.50; Al -3.08 2.14 -10.40; Al 3.04 1.85 -10.48; Al -6.00 4.09 -8.41; Si -4.15 3.74 9.63; Al 5.95 4.08 -8.51; Ru 1.44 3.98 -10.36; Ru 4.45 -0.27 -10.28; Al 2.78 -2.25 -10.77; Ru -1.43 4.07 -10.56; Al -2.91 -2.33 -10.79; O 6.59 -3.93 8.45; O 7.11 -1.36 8.84; Ru -4.29 -0.14 -10.65; Ru 7.45 1.98 -8.53; Ru 7.43 -2.25 -8.48; O 1.67 3.36 10.93; O 3.95 -1.03 10.97; Si -6.73 -0.41 9.60; O -3.33 3.10 10.84; Si 5.65 3.85 9.59; O 4.78 -3.39 10.24; Si -0.42 -2.32 11.64; O -5.02 -3.49 10.25; Si 2.16 1.98 11.58; Si -2.81 1.72 11.49; O 1.49 1.88 -11.83; O -1.19 -2.34 -11.85; Ru 4.32 4.11 -10.58; O 1.25 -1.88 -11.95; Ru -4.58 4.18 -10.49; Al -5.97 1.72 -10.52; Al -6.05 -1.95 -10.45; Al 5.92 2.16 -10.54; Al 6.08 -2.52 -10.52; O -6.05 -1.23 10.80; O -1.10 2.45 -12.26; Si 4.54 -2.43 11.51; O -3.50 1.50 -12.04; O -7.48 0.85 10.25; Ru 7.13 -0.12 -10.67; Si -5.33 -2.50 11.48; O -3.69 -1.58 -12.27; O 3.85 2.50 -12.09; O 6.47 3.14 10.79; O 3.82 -2.80 -12.13; Ru -7.23 4.04 -10.61; Si 7.05 1.80 11.49; O -5.85 -2.90 -11.98; O 6.38 1.39 -12.13; O 6.22 -1.78 -12.17; O -6.28 2.60 -12.10"}, "notes_on_the_results": {"doubts": ["The clean interface is only metastable. ", "In r²SCAN and RPBE, at the interface, the cell without the guest is magnetic, which may be an artefact."]}, "run_times": ["relaxations with the learned potential PET-MAD, which propose the guest's sites, 2 runs (128 to 234 atoms): 35 to 1,224 s each on 16 vCPUs (AMD EPYC, Intel Xeon).", "r²SCAN relaxation, 2 runs (128 atoms): 159 to 579 s each on 8 vCPUs (AMD EPYC, Intel Xeon).", "r²SCAN single point, with a search for lower electronic states, in the DFT code, 12 runs (128 to 234 atoms): 33 to 212 s each on one H100.", "r²SCAN single point, with a search for lower electronic states, in the DFT code (128 atoms): 493 s on 16 vCPUs (AMD EPYC).", "PBEsol stresses of the perfect crystal, for its lattice, in the DFT code (2 atoms): 5 s on 16 vCPUs (AMD EPYC).", "PBEsol single point, with a search for lower electronic states, in the DFT code (128 atoms): 164 s on 16 vCPUs (AMD EPYC).", "PBEsol single point, with a search for lower electronic states, in the DFT code, 2 runs (128 to 234 atoms): 25 to 71 s each on one H200.", "RPBE stresses of the perfect crystal, for its lattice, in the DFT code (2 atoms): 5 s on 16 vCPUs (AMD EPYC).", "RPBE single point, with a search for lower electronic states, in the DFT code (128 atoms): 192 s on 16 vCPUs (AMD EPYC).", "RPBE single point, with a search for lower electronic states, in the DFT code, 2 runs (128 to 234 atoms): 24 to 92 s each on one H200.", "r²SCAN relaxation, 10 runs (234 atoms): 415 to 6,557 s each on 16 vCPUs (AMD EPYC, AMD EPYC 9755, Intel Xeon).", "r²SCAN relaxation, 5 runs (234 atoms): 18 to 59 s each on one H100.", "r²SCAN single point, with a search for lower electronic states, in the DFT code (234 atoms): 211 s on one H200.", "PBEsol single point, with a search for lower electronic states, in the DFT code (234 atoms): 66 s on one H100.", "RPBE single point, with a search for lower electronic states, in the DFT code (234 atoms): 106 s on one H100."]}